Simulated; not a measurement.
{"formula": "Y5Zn2Ga", "space_group": "I4/mcm", "property": "plasma frequency and Fermi velocity", "method": {"name": "r²SCAN", "program": "The DFT code and BoltzTraP2 26.3.1", "known_error": "In our tests on 28 metals, its plasma frequencies missed the measured ones by 13% in the median and were mostly too high, most of all in the magnets Fe and FeSn, at 1.7 and 2.6 times the measured."}, "notes": ["BoltzTraP2 interpolated the bands from 851 irreducible k-points. The sums over the Fermi surface are at 300 K, without spin–orbit coupling. The plasma frequency is Drude's, unscreened. All electrons are taken to have one mean free path λ, which isn't calculated. Correlations that make electrons heavier are left out.", "These are the figures of the magnetic order that is given, and can change much with that order."], "caution": "The crystal's structure or ground state is in some doubt; see the notes after the results.", "structure": {"cell": {"a": 7.414, "c": 14.965}, "sites": [["Y", "4c", 0, 0, 0], ["Y", "16l", 0.1695, 0.6695, 0.15], ["Zn", "8h", 0.3806, 0.8806, 0], ["Ga", "4a", 0, 0, 0.25]], "relaxed_in": "r²SCAN", "starting_structure": "a calculated one from the Alexandria database"}, "values": {"plasma_frequency_eV": 1.73, "rms_fermi_velocity_1e5_m_per_s": 2.07, "resistivity_times_mean_free_path_1e-16_ohm_m2": 37.0, "lowest_plasma_frequency_eV": 1.47, "highest_plasma_frequency_eV": 1.85, "resistivity_times_mean_free_path_along_best_axis_1e-16_ohm_m2": 32.2, "resistivity_times_mean_free_path_along_worst_axis_1e-16_ohm_m2": 53.0, "spin_polarisation_of_current_percent": -19}, "ground_state": {"method": "r²SCAN", "program": "dft", "energy_above_hull_meV_per_atom": 30, "magnetic_order": "ferromagnetic", "kind_of_order_is_decided_in_this_method": false}, "notes_on_the_results": {"notes": ["The plasma frequency is 1.85 eV in the ab plane and 1.47 along c, with a root mean square of 1.73.", "The resistivity times λ is 32.2 × 10⁻¹⁶ Ω m² in the ab plane and 53.0 along c, with a harmonic mean of 37.0.", "The mean plasma frequency is 1.11 eV for the majority spin and 1.33 eV for the minority spin, which add in squares. In these sums the two spins have 0.39 and 0.30 states per eV and atom, with root-mean-square velocities of 1.76 and 2.40 × 10⁵ m/s. With one relaxation time, the current's spin polarisation is 19%, in favour of the minority spin.", "The remaining notes are on the crystal's structure and ground state.", "DFT often gives a metal weak moments that the real one lacks, so this one's may not be real."]}, "run_times": {"this_property": ["r²SCAN single point with band energies, 10 runs (16 atoms, 245 k-points, spin-polarised): from 37 s (bands at 27 k-points) to 2.3 min (bands at 320 k-points) on 16 vCPUs (AMD EPYC), summing to 15 min.", "BoltzTraP2, band interpolation and Boltzmann transport, 5 runs (16 atoms): from 4 s (21 bands, 27 irreducible k-points) to 14 s (24 bands, 851 irreducible k-points) on 4 vCPUs (AMD EPYC), summing to 33 s.", "Together these used 4.1 vCPU-hours."]}}